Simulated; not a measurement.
{"formula": "Li4FeRuO6", "space_group": "C2", "property": "relaxed structure and formation energy", "method": {"name": "r²SCAN+U (U = 2.5 eV on Fe)", "program": "dft", "known_error": "On oxides and halides with a U in our tests, it missed measured formation enthalpies by 0.03 eV per atom and volumes by 1% on average. Its competing phases and elements may have used any of our builds. Put on one zero, their energies agreed within 0.13 meV per atom in nine of ten, but about one magnetic run in fifty ended in another state."}, "notes": ["A learned potential took the relaxation's first steps, and DFT finished it. No distortion of lower symmetry was looked for, except any that an order of spins or orbitals brings, so the crystal may be unstable against one.", "The hull is built from a list of measured and predicted phases of these elements, in the same method. Most of those were relaxed by a learned potential and then loosely by DFT, which in a few left the potential's cell as it was.", "The energies of the metals with a U, and of O₂, F₂ and Cl₂, each have a shift that is fitted to measured formation enthalpies.", "A label such as Li1 counts that element's sites, in the structure's order.", "The formation energy is relative to bcc Li, Fe's fitted energy, hcp Ru and O₂'s fitted energy.", "Our list of phases has no other structure of this formula, so none was compared.", "Its gap is called direct or indirect in the zone of the magnetic cell, which is twice as large as the crystal's primitive cell and folds its bands.", "The calculation leaves out spin–orbit coupling, which is strong on Ru, and can change or remove the moments, and with them the order and any gap.", "r²SCAN+U can choose the wrong magnetic order, or give one to a crystal that really has none."], "caution": "Some of these results are doubtful; see the notes after them.", "structure": {"cell": {"a": 5.096, "b": 8.797, "c": 5.078, "beta": 109.84}, "sites": [["Li", "2a", 0, 0, 0], ["Li", "2a", 0, 0.3205, 0], ["Li", "2a", 0, 0.6563, 0], ["Li", "2b", 0, 0.1594, 0.5], ["Fe", "2b", 0, 0.8263, 0.5], ["Ru", "2b", 0, 0.4923, 0.5], ["O", "4c", 0.2267, 0.6558, 0.7347], ["O", "4c", 0.2406, 0.4863, 0.2707], ["O", "4c", 0.2468, 0.3377, 0.7319]], "relaxed_in": "r²SCAN+U (U = 2.5 eV on Fe)", "before_relaxation": {"source": "a calculated one from the Open Quantum Materials Database", "space_group": "C2", "cell": {"a": 5.058, "b": 8.743, "c": 5.059, "beta": 109.7}, "sites": [["Li", "2a", 0, 0, 0], ["Li", "2a", 0, 0.3198, 0], ["Li", "2a", 0, 0.6596, 0], ["Li", "2b", 0, 0.1599, 0.5], ["Fe", "2b", 0, 0.8267, 0.5], ["Ru", "2b", 0, 0.4927, 0.5], ["O", "4c", 0.2325, 0.6572, 0.7388], ["O", "4c", 0.2423, 0.4878, 0.2647], ["O", "4c", 0.2488, 0.3351, 0.7376]]}}, "values": {"formation_energy_eV_per_atom": -1.903, "energy_above_hull_meV_per_atom": 1, "band_gap_eV": 1.38, "gap_is_direct": true, "least_direct_gap_eV": 1.38, "density_g_per_cm3": 4.35, "volume_Å3_per_atom": 8.92, "magnetic_order": "antiferromagnetic", "kind_of_order_is_decided_in_this_method": true, "net_moment_μB_per_formula_unit": 0.0, "dimensions_of_bonding": 3, "is_polar": true, "nearest_neighbours_Å": {"Ru–O": 1.95, "Fe–O": 2.01, "Li–O": 2.05}, "neighbours": {"Li1, Li2, Li3 and Li4": "6 O at 2.05 to 2.21 Å [LiO₆ octahedron, angles 83 to 98°]", "Fe": "6 O (2 at 2.01 and 4 at 2.02 Å) [FeO₆ octahedron, angles 83 to 93°]", "Ru": "6 O (2 at 1.95, 2 at 1.96 and 2 at 1.97 Å) [RuO₆ octahedron]", "O1, O2 and O3": "1 Ru at 1.95 to 1.97 Å, 1 Fe at 2.01 to 2.02 Å and 4 Li at 2.05 to 2.21 Å"}, "shortest_distances_of_other_pairs_Å": {"Li–Li": 2.82, "Li–Ru": 2.92, "Li–Fe": 2.92, "Fe–Ru": 2.94}, "lowest_mixture_of_other_formulas": [{"formula": "Li3RuO4", "space_group": "P2/c", "share_of_atoms": 0.667, "formation_energy_eV_per_atom": -1.882, "structure_is_from": "the Materials Project"}, {"formula": "LiFeO2", "space_group": "I4_1/amd", "share_of_atoms": 0.333, "formation_energy_eV_per_atom": -1.949, "structure_is_from": "the Materials Project"}], "energy_above_that_mixture_meV_per_atom": 1}, "notes_on_the_results": {"notes": ["Through their 6 O, Li1 to Li3 each share edges with 8 Li, 2 Fe and 2 Ru, and corners with 2 Li (Li–O–Li 173 to 174°), 2 Fe and 2 Ru. Through its 6 O, Li4 shares edges with 6 Li, 3 Fe and 3 Ru, and corners with 6 Li (Li–O–Li 173 to 174°). Through its 6 O, Fe shares edges with 9 Li and 3 Ru, and corners with 6 Li. Through its 6 O, Ru shares edges with 9 Li and 3 Fe, and corners with 6 Li.", "The relaxed crystal is itself among the listed phases, one from OQMD.", "Occupations of the d shells' natural orbitals, out of 1 for each spin, with U = 2.5 eV on Fe: Fe, majority 1.00 × 3, 0.99 × 2 and minority 0.27 × 2, 0.10 × 2, 0.09.", "The crystal has moments on Ru, which has no U, and in our tests on such compounds the gap in r²SCAN+U was typically a third of HSE06's."]}, "run_times": {"relaxation_and_ground_state": ["The learned potential PET-OMat, first guess at the structure, which DFT may not use (12 atoms): 13 s on 4 vCPUs (AMD EPYC).", "r²SCAN+U single point, 12 runs: from 7 s (12 atoms, 63 k-points, light settings) to 20 s (12 atoms, 100 k-points, spin-polarised) on 4 vCPUs (Intel Xeon), summing to 2.8 min.", "r²SCAN+U single point, 7 runs (spin-polarised): from 5 s to 22 s (both of those: 24 atoms, 32 k-points, light settings) on 16 vCPUs, summing to 1.7 min.", "r²SCAN+U relaxation, 3 runs (spin-polarised): from 6 s (12 atoms, 84 k-points, 6 steps) to 15 s (24 atoms, 42 k-points, 6 steps) on 16 vCPUs, summing to 34 s.", "r²SCAN+U single point with band energies, 2 runs (24 atoms, 225 k-points, spin-polarised): 13 s (bands at 13 k-points) and 53 s (bands at 79 k-points) on 16 vCPUs.", "Together these used 66 vCPU-minutes."]}}